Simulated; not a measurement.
{"formula": "BaCa14La", "space_group": "P4/mmm", "property": "relaxed structure and formation energy", "method": {"name": "r²SCAN", "program": "dft", "known_error": "On alloys and other crystals with few anions or none in our tests, it missed measured formation enthalpies by 0.05 eV per atom and volumes by 1.5% on average. Its competing phases and elements may have used any of our builds. Put on one zero, their energies agreed within 0.13 meV per atom in nine of ten, but about one magnetic run in fifty ended in another state."}, "notes": ["A learned potential took the relaxation's first steps, and DFT finished it. No distortion of lower symmetry was looked for, except any that an order of spins or orbitals brings, so the crystal may be unstable against one.", "The hull is built from a list of measured and predicted phases of these elements, in the same method. Most of those were relaxed by a learned potential and then loosely by DFT, which in a few left the potential's cell as it was.", "The states at the Fermi level are averaged over about 0.1 eV.", "A label such as Ca1 counts that element's sites, in the structure's order.", "Our list of phases has no other structure of this formula, so none was compared.", "r²SCAN can give a metal moments that are too large, or that the real one lacks, and can choose the wrong order."], "values": {"formation_energy_eV_per_atom": 0.026, "energy_above_hull_meV_per_atom": 26, "cohesive_energy_eV_per_atom": 2.17, "band_gap_eV": 0.0, "states_at_fermi_level_per_eV_per_atom": 0.98, "unenhanced_sommerfeld_coefficient_mJ_per_K2_per_mol_of_atoms": 2.3, "density_g_per_cm3": 1.96, "volume_Å3_per_atom": 44.33, "magnetic_order": "antiferromagnetic", "kind_of_order_is_decided_in_this_method": true, "net_moment_μB_per_formula_unit": 0.0, "dimensions_of_bonding": 3, "is_polar": false, "nearest_neighbours_Å": {"Ca–Ca": 3.84, "Ca–La": 3.87, "Ba–Ca": 3.98}, "neighbours": {"Ba": "12 Ca (8 at 3.98 and 4 at 4.12 Å) [cuboctahedron]", "Ca1": "12 Ca (8 at 3.95 and 4 at 4.12 Å) [cuboctahedron]", "Ca2": "12 Ca (8 at 3.84 and 4 at 4.12 Å) [cuboctahedron]", "Ca3": "12 Ca (8 at 3.90 and 4 at 4.12 Å) [cuboctahedron]", "Ca4": "8 Ca at 3.93 Å, 2 Ba at 4.12 Å and 2 La at 4.12 Å [cuboctahedron]", "Ca5": "10 Ca at 3.84 to 4.23 Å, 1 La at 3.87 Å and 1 Ba at 3.98 Å [cuboctahedron]", "La": "12 Ca (8 at 3.87 and 4 at 4.12 Å) [cuboctahedron]"}, "lowest_mixture_of_other_formulas": [{"formula": "Ca", "share_of_atoms": 0.875}, {"formula": "Ba", "share_of_atoms": 0.062}, {"formula": "La", "share_of_atoms": 0.062}], "energy_above_that_mixture_meV_per_atom": 26}, "structure": {"cell": {"a": 8.249, "c": 10.424}, "sites": [["Ba", "1a", 0, 0, 0], ["Ca", "1b", 0, 0, 0.5], ["Ca", "1d", 0.5, 0.5, 0.5], ["Ca", "2e", 0, 0.5, 0.5], ["Ca", "2f", 0, 0.5, 0], ["Ca", "8r", 0.2564, 0.2564, 0.2521], ["La", "1c", 0.5, 0.5, 0]], "relaxed_in": "r²SCAN", "before_relaxation": {"source": "a calculated one from the Alexandria database", "space_group": "P4/mmm", "cell": {"a": 7.897, "c": 11.036}, "sites": [["Ba", "1a", 0, 0, 0], ["Ca", "1b", 0, 0, 0.5], ["Ca", "1d", 0.5, 0.5, 0.5], ["Ca", "2e", 0, 0.5, 0.5], ["Ca", "2f", 0, 0.5, 0], ["Ca", "8r", 0.2552, 0.2552, 0.255], ["La", "1c", 0.5, 0.5, 0]]}}, "notes_on_the_results": {"notes": ["The formation energy is relative to bcc Ba, fcc Ca and double hcp La."]}, "run_times": {"relaxation_and_ground_state": ["The learned potential PET-MAD, first guess at the structure, which DFT may not use (16 atoms): 13 s on 4 vCPUs (AMD EPYC).", "r²SCAN single point, 2 runs (16 atoms): 30 s (64 k-points, light settings) and 81 s (18 k-points, spin-polarised) on 4 vCPUs (AMD EPYC).", "r²SCAN single point, 11 runs (spin-polarised, light settings): from 27 s (32 atoms, 32 k-points) to 2.2 min (64 atoms, 16 k-points) on 16 vCPUs (AMD EPYC), summing to 8.8 min.", "r²SCAN relaxation, 7 runs (spin-polarised): from 50 s (16 atoms, 64 k-points, 4 steps) to 7.1 min (64 atoms, 16 k-points, 5 steps) on 16 vCPUs (AMD EPYC), summing to 21 min.", "r²SCAN single point with band energies (32 atoms, 144 k-points, bands at 26 k-points, spin-polarised): 4.4 min on 16 vCPUs (AMD EPYC).", "Together these used 9.2 vCPU-hours."]}}